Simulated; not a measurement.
{"formula": "NbNiTe5", "space_group": "Cmcm", "property": "relaxed structure and formation energy", "method": {"name": "r²SCAN+rVV10", "program": "dft", "known_error": "On layered crystals in our tests, it missed measured formation enthalpies by 0.08 eV per atom and volumes by 1.9% on average. Its competing phases and elements may have used any of our builds. Put on one zero, their energies agreed within 0.13 meV per atom in nine of ten, but about one magnetic run in fifty ended in another state."}, "notes": ["A learned potential took the relaxation's first steps, and DFT finished it. No distortion of lower symmetry was looked for, except any that an order of spins or orbitals brings, so the crystal may be unstable against one.", "The values with spin–orbit coupling rest on a further run, with no atom moved. All the others leave it out.", "The hull is built from a list of measured and predicted phases of these elements, in the same method. Most of those were relaxed by a learned potential and then loosely by DFT, which in a few left the potential's cell as it was.", "In our tests the cohesive energies of 22 transition metals missed by 0.4 eV per atom on average, and a compound carries its elements' errors in proportion.", "The states at the Fermi level are averaged over about 0.1 eV.", "A label such as Te1 counts that element's sites, in the structure's order.", "The formation energy is relative to ferromagnetic fcc Ni, bcc Nb and trigonal Te."], "structure": {"cell": {"a": 3.683, "b": 13.386, "c": 15.109}, "sites": [["Ni", "4a", 0, 0, 0], ["Nb", "4c", 0, 0.4891, 0.25], ["Te", "4c", 0, 0.8293, 0.25], ["Te", "8f", 0, 0.1006, 0.1441], ["Te", "8f", 0, 0.3957, 0.0743]], "relaxed_in": "r²SCAN+rVV10", "before_relaxation": {"source": "a calculated one from the Materials Project", "space_group": "Cmcm", "cell": {"a": 3.71, "b": 13.823, "c": 15.148}, "sites": [["Ni", "4a", 0, 0, 0], ["Nb", "4c", 0, 0.4913, 0.25], ["Te", "4c", 0, 0.8352, 0.25], ["Te", "8f", 0, 0.0989, 0.1438], ["Te", "8f", 0, 0.3996, 0.0748]]}}, "values": {"formation_energy_eV_per_atom": -0.377, "energy_above_hull_meV_per_atom": 0, "cohesive_energy_eV_per_atom": 3.83, "band_gap_eV": 0.0, "states_at_fermi_level_per_eV_per_atom": 0.27, "unenhanced_sommerfeld_coefficient_mJ_per_K2_per_mol_of_atoms": 0.64, "density_g_per_cm3": 7.04, "volume_Å3_per_atom": 26.6, "magnetic_order": "none", "formation_energy_with_spin_orbit_eV_per_atom": -0.375, "band_gap_with_spin_orbit_eV": 0.0, "states_at_fermi_level_with_spin_orbit_per_eV_per_atom": 0.29, "dimensions_of_bonding": 2, "is_polar": false, "nearest_neighbours_Å": {"Ni–Te": 2.56, "Nb–Te": 2.82}, "neighbours": {"Ni": "6 Te (2 at 2.56 and 4 at 2.57 Å) [NiTe₆ octahedron, angles 85 to 95°]", "Nb": "8 Te (2 at 2.82, 4 at 2.86 and 2 at 2.93 Å)", "Te1": "2 Nb at 2.82 Å (81° apart) and 4 Te at 3.35 Å", "Te2": "1 Ni at 2.56 Å, 2 Nb at 2.86 Å and 1 Te at 3.20 Å", "Te3": "2 Ni at 2.57 Å (92° apart), 1 Nb at 2.93 Å and 2 Te at 3.35 Å"}, "shortest_distances_of_other_pairs_Å": {"Ni–Ni": 3.68, "Nb–Nb": 3.68}, "lowest_mixture_of_other_formulas": [{"formula": "NiTe2", "space_group": "P-3m1", "share_of_atoms": 0.429, "formation_energy_eV_per_atom": -0.245, "structure_is_from": "the Materials Project"}, {"formula": "NbTe4", "space_group": "P4/ncc", "share_of_atoms": 0.357, "formation_energy_eV_per_atom": -0.385, "structure_is_from": "the Materials Project"}, {"formula": "NbTe2", "space_group": "C2/m", "share_of_atoms": 0.214, "formation_energy_eV_per_atom": -0.547, "structure_is_from": "the Materials Project"}], "energy_above_that_mixture_meV_per_atom": -17}, "notes_on_the_results": {"notes": ["Through its 6 Te, Ni shares edges with 2 Ni and 4 Nb. Through its 8 Te, Nb shares faces with 2 Nb, and edges with 4 Ni.", "The strongest bonds, judged by their lengths, form layers, and the shortest contact between those is Te–Te at 3.91 Å.", "Another structure of this formula, one built by analogy in space group Pnma, lies 5 meV per atom above the crystal, which counts as a tie, and its volume is about 2% smaller.", "The relaxed crystal is itself among the listed phases, one from the Materials Project, and the Materials Project or the COD lists a sample in its space group.", "No lower state came from starting with parallel or opposed spins.", "Its electrons could fill whole bands, but these overlap the next by at least 1.88 eV."]}, "run_times": {"relaxation_and_ground_state": ["r²SCAN+rVV10 single point, 8 runs: from 21 s (14 atoms, 40 k-points, spin-polarised) to 2.7 min (28 atoms, 48 k-points, spin-polarised, light settings) on 4 vCPUs, summing to 7.1 min.", "r²SCAN+rVV10 single point (28 atoms, 48 k-points, spin-polarised, light settings): 31 s on 16 vCPUs (AMD EPYC).", "r²SCAN+rVV10 single point (28 atoms, 48 k-points, spin-polarised, light settings): 4 s on one H100 GPU.", "r²SCAN+rVV10 relaxation (14 atoms, 180 k-points, 8 steps): 5 s on one H100 GPU.", "r²SCAN+rVV10 relaxation (14 atoms, 324 k-points, 7 steps): 2.3 min on 4 vCPUs (Intel Xeon 6975P-C).", "r²SCAN+rVV10 single point with band energies (14 atoms, 225 k-points, bands at 124 k-points): 53 s on 4 vCPUs (AMD EPYC 9R45).", "r²SCAN+rVV10 single point with density of states (14 atoms, 54 k-points, 432-point k-mesh for the density of states): 54 s on 4 vCPUs (Intel Xeon Platinum 8259CL).", "r²SCAN+rVV10+SOC single point with density of states (14 atoms, 54 k-points, 432-point k-mesh for the density of states): 95 s on 16 vCPUs (Intel Xeon).", "Together these used 79 vCPU-minutes and 9 s of an H100."]}}